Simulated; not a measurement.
{"formula": "Hf2TiNi2Pd2As4", "space_group": "Pm", "property": "Seebeck coefficient against doping and temperature", "of": {"carriers": "electrons"}, "method": {"name": "Boltzmann equation at a constant relaxation time, on HSE06's bands with spin–orbit coupling, as our own script fitted them to its levels and r²SCAN's", "program": "The DFT code and BoltzTraP2 26.3.1", "known_error": "In our tests on five undoped semimetals at 300 K, it had the wrong sign in two, and missed the measured coefficients by 8 to 79 μV/K, while it gave another, Fe₂VAl, a false gap of about 1 eV. In later tests with the DFT code on ScAs and WSi₂, whose bands overlap by over 1 eV, it had the right signs, and missed their small coefficients by up to 7 μV/K. Our only test on a doped crystal whose bands overlap by over 0.1 eV in r²SCAN was Cu₃SbSe₄, which is really a semiconductor, and there it missed measured coefficients by up to 370 μV/K."}, "notes": ["BoltzTraP2 interpolated the bands from 666 k-points that symmetry leaves distinct, and misses further points near the edges by about 3 meV.", "Each mass is that of one parabolic band with as many electrons and the same conductivity or Seebeck coefficient. Those are of the electrons alone, and count the undoped crystal's own among them.", "The values without an axis are for grains of all orientations side by side. In so low a symmetry the axes are the conductivity's principal ones, which are found anew at each doping and temperature.", "While one sign of carrier conducts, the coefficient depends on how the relaxation time changes with energy, and not on its length. The second set of values has scattering in proportion to the density of states, which in doped crystals missed measurements by more, nearly always falling short, and sometimes had the wrong sign. Among undoped semimetals it had the measured sign in CoSi, NbP, NbAs, TaAs and ScAs, but on r²SCAN's bands not in Fe₂VAl.", "Doping only moves the Fermi level in the static crystal's bands, which is crude at 10²¹ per cm³. Phonon drag and polarons are left out, and whether the crystal can be so doped or so heated isn't calculated."], "caution": "Some of these results are doubtful; see the notes after them.", "structure": {"cell": {"a": 6.434, "b": 3.811, "c": 7.36, "beta": 90.62}, "sites": [["Hf", "1a", 0, 0, 0], ["Hf", "1b", 0.0766, 0.5, 0.6119], ["Ti", "1a", 0.5107, 0, 0.1254], ["Ni", "1a", 0.9154, 0, 0.3606], ["Ni", "1b", 0.1549, 0.5, 0.2498], ["Pd", "1a", 0.3935, 0, 0.7338], ["Pd", "1b", 0.6944, 0.5, 0.871], ["As", "1a", 0.2982, 0, 0.4061], ["As", "1a", 0.7874, 0, 0.6613], ["As", "1b", 0.2931, 0.5, 0.9508], ["As", "1b", 0.7757, 0.5, 0.2146]], "relaxed_in": "r²SCAN", "starting_structure": "a calculated one from the Open Quantum Materials Database"}, "values": {"net_doping_per_cm3": [1e+18, 1e+19, 1e+20, 1e+21], "seebeck_coefficient_microvolt_per_K": {"300 K": [0, -1, -9, -30], "600 K": [1, -1, -13, -55], "900 K": [-3, -4, -14, -62]}, "seebeck_coefficient_with_scattering_by_density_of_states_microvolt_per_K": {"300 K": [-1, -1, -3, 1], "600 K": [-4, -5, -6, 6], "900 K": [-2, -2, -2, 8]}, "seebeck_coefficient_by_axis_microvolt_per_K": {"best conducting": {"300 K": [3, 3, -2, -28], "600 K": [16, 15, 4, -46], "900 K": [24, 23, 14, -43]}, "second": {"300 K": [-4, -6, -20, -30], "600 K": [-25, -26, -40, -60], "900 K": [-44, -45, -53, -75]}, "third": {"300 K": [-2, -2, -10, -36], "600 K": [-3, -4, -15, -68], "900 K": [-18, -19, -27, -84]}}, "conductivity_over_relaxation_time_1e18_per_ohm_m_s": {"300 K": [15, 15, 16, 33], "600 K": [18, 18, 18, 31], "900 K": [22, 22, 22, 29]}, "conductivity_over_relaxation_time_by_axis_1e18_per_ohm_m_s": {"best conducting": {"300 K": [25, 25, 25, 43], "600 K": [29, 29, 29, 41], "900 K": [34, 34, 34, 40]}, "second": {"300 K": [14, 14, 14, 39], "600 K": [17, 17, 17, 35], "900 K": [20, 20, 20, 32]}, "third": {"300 K": [7.3, 7.3, 7.5, 17], "600 K": [8.9, 8.9, 9.0, 16], "900 K": [11, 11, 11, 16]}}, "undoped_seebeck_coefficient_microvolt_per_K": {"300 K": 0, "600 K": 1, "900 K": -3}, "undoped_seebeck_coefficient_with_scattering_by_density_of_states_microvolt_per_K": {"300 K": -1, "600 K": -4, "900 K": -2}, "undoped_seebeck_coefficient_by_axis_microvolt_per_K": {"best conducting": {"300 K": 3, "600 K": 16, "900 K": 24}, "second": {"300 K": -4, "600 K": -25, "900 K": -44}, "third": {"300 K": -2, "600 K": -3, "900 K": -18}}, "undoped_conductivity_over_relaxation_time_1e18_per_ohm_m_s": {"300 K": 15, "600 K": 18, "900 K": 22}, "undoped_conductivity_over_relaxation_time_by_axis_1e18_per_ohm_m_s": {"best conducting": {"300 K": 25, "600 K": 29, "900 K": 34}, "second": {"300 K": 14, "600 K": 16, "900 K": 20}, "third": {"300 K": 7.3, "600 K": 8.9, "900 K": 11}}, "undoped_carriers_of_each_sign_per_cm3": {"300 K": 1.4e+20, "600 K": 2e+20, "900 K": 3e+20}, "fermi_level_above_the_conduction_band_bottom_eV": {"300 K": [0.14, 0.15, 0.17, 0.35], "600 K": [0.15, 0.15, 0.17, 0.33], "900 K": [0.14, 0.15, 0.16, 0.3]}, "conductivity_mass_in_electron_masses": {"300 K": [0.46, 0.46, 0.51, 0.86], "600 K": [0.58, 0.58, 0.61, 0.95], "900 K": [0.76, 0.77, 0.79, 1.1]}, "seebeck_mass_in_electron_masses": {"300 K": [0.65, 0.66, 0.69, 1.0], "600 K": [0.78, 0.78, 0.81, 1.1], "900 K": [0.93, 0.93, 0.95, 1.1]}, "highest_power_factor_over_relaxation_time_1e10_W_per_m_K2_s": {"300 K": 3.5, "600 K": 9.4, "900 K": 11}, "doping_at_that_power_factor_per_cm3": {"300 K": 7e+20, "600 K": 1e+21, "900 K": 1e+21}, "seebeck_coefficient_at_that_power_factor_microvolt_per_K": {"300 K": -36, "600 K": -55, "900 K": -62}, "overlap_of_these_bands_eV": 0.27}, "ground_state": {"method": "r²SCAN", "program": "dft", "energy_above_hull_meV_per_atom": 0, "magnetic_order": "none"}, "notes_on_the_results": {"notes": ["The bands are r²SCAN's, corrected by a fit to HSE06's own levels at 54 k-points. Near the edges the fit misses a point that is left out of it by about 13 meV, on average.", "The bands have an overlap of 0.27 eV, against an overlap of 0.18 eV in r²SCAN with spin–orbit coupling. A narrow gap or an overlap can change much with the method, and these results with it. HSE06 was made self-consistent on a thin k-mesh, which can widen a narrow gap by about 0.05 eV.", "Within 0.3 eV of their bottom, the conduction bands have minima at a point near k = (0.03, 0.01, −0.5) (one valley, in one spin–orbit branch) and at a point near k = (0.45, 0, 0.42) (2 valleys, in one spin–orbit branch, 0.09 eV higher). Here k is in the reciprocal axes of the conventional cell. Valleys with a barrier of under 15 meV between them count as one. Where the coupling parts the spins, a valley that is named for a point may lie beside it.", "If the real crystal has a gap, even HSE06 may leave it too narrow or closed, since the structure was relaxed without one, which can move the bonds that set it.", "The undoped crystal's own electrons and holes change the coefficient by 10 μV/K or more up to 10²⁰ per cm³ at 300 K, up to 10²⁰ at 600 K and up to 10²¹ at 900 K, and the second set's often at heavier doping and lower temperature too. Those values, of which some even have their sign reversed, hang on the overlap, and on giving electrons and holes the same relaxation time.", "The undoped values hang on the overlap, and the coefficient above all on the assumption that electrons and holes have the same relaxation time. At 600 K the two sets disagree even in its sign, so the bands alone don't settle it.", "The highest power factor is sought among the dopings of 10¹⁷ to 10²¹ per cm³ that give the coefficient the carriers' own sign, and leave the Fermi level within 0.5 eV of the overlap. At 600 and 900 K it is still rising at one of those limits. At 300, 600 and 900 K its coefficient is under 100 μV/K in size, so the carriers' own conduction of heat would leave a poor thermoelectric.", "The remaining notes are on the crystal's structure and ground state.", "The ground state's bands, in r²SCAN, touch or overlap only slightly, and that functional can close a real gap."]}, "run_times": {"this_property": ["r²SCAN+SOC single point with band energies, 15 runs (11 atoms, 288 k-points): from 54 s (bands at 4 k-points) to 1.7 min (bands at 66 k-points) on 16 vCPUs (AMD EPYC), summing to 19 min.", "Gaussian-process model of a hybrid's correction to the bands, 4 runs: 3 to 5 s each on 4 vCPUs (AMD EPYC), summing to 17 s.", "HSE06+SOC single point with band energies, 6 runs (11 atoms, 30 k-points, light settings): from 82 s to 3.8 min (both of those: bands at 9 k-points) on 32 vCPUs, summing to 12 min.", "BoltzTraP2, band interpolation and Boltzmann transport (11 atoms, 18 bands, 666 irreducible k-points): 36 s on 4 vCPUs (AMD EPYC).", "BoltzTraP2, band interpolation and search for valleys (11 atoms, 18 bands, 666 irreducible k-points): 26 s on 4 vCPUs (AMD EPYC).", "Together these used 11 vCPU-hours."]}}